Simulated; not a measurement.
{"formula": "Rb2AgMgCl5", "space_group": "Cmc2_1", "property": "spin–orbit splittings at the band edges", "method": {"name": "r²SCAN with spin–orbit coupling", "program": "dft", "known_error": "In our tests on 11 semiconductors with no atom heavier than tellurium, r²SCAN's split-off energies were typically 5% under the measured ones (in Carrier and Wei, arXiv:cond-mat/0403409), while its gaps are usually too narrow, and its spin splittings have had only one test against measurement (Sakano et al., arXiv:1205.3005)."}, "notes": ["The bands, and so the gap, were made self-consistent with spin–orbit coupling, with no atom moved.", "Coordinates of k are in the reciprocal axes of the conventional cell.", "The remaining notes are on the crystal's structure and ground state.", "r²SCAN+rVV10 puts Cu's and Ag's filled d levels too high, so such a compound's gap is typically 1 to 2 eV too narrow, and can close."], "structure": {"cell": {"a": 3.959, "b": 18.563, "c": 13.149}, "sites": [["Rb", "4a", 0, 0.1125, 0], ["Rb", "4a", 0, 0.1372, 0.3826], ["Ag", "4a", 0, 0.4592, 0.2437], ["Mg", "4a", 0, 0.2098, 0.6718], ["Cl", "4a", 0, 0.0769, 0.633], ["Cl", "4a", 0, 0.2822, 0.0461], ["Cl", "4a", 0, 0.3065, 0.3018], ["Cl", "4a", 0, 0.3408, 0.6887], ["Cl", "4a", 0, 0.4934, 0.9157]], "relaxed_in": "r²SCAN+rVV10", "starting_structure": "a calculated one from the Alexandria database"}, "values": {"r²SCAN_gap_without_the_coupling_eV": 3.47, "r²SCAN_gap_with_the_coupling_eV": 3.41, "valence_top_at": "near k = (0.11, 0.94, 0)", "conduction_bottom_at": "Γ", "valence_spin_splitting_meV": 110, "valence_spin_splitting_coefficient_α_eV_Å": 0.41, "conduction_spin_splitting_meV": 0, "conduction_spin_splitting_coefficient_α_eV_Å": "under 0.05"}, "ground_state": {"method": "r²SCAN+rVV10", "program": "dft", "energy_above_hull_meV_per_atom": 47, "magnetic_order": "none"}, "notes_on_the_results": {"notes": ["Without the coupling, neither edge is a threefold level that lies clear of the other bands, so no split-off energy is given.", "Spins at the valence edge: the band's two branches lie 113 meV apart. The edge lies 0.177 Å⁻¹ from the zone-boundary point k = (0, 1, 0), where time reversal makes them meet, and 37 meV higher than the band there. Near that point they part by 2αk, with a linear coefficient α of 0.41 eV Å along [1 0 0] and next to nothing across it. The spins keep mostly to one axis, along [0 1 0]. Their component along it makes up 100% of their squared length, with each direction of k weighted by its splitting squared. Rashba's pattern makes up 50% of the spins' squared length, with the same weights.", "Spins at the conduction edge: the band's two branches lie within 1 meV of each other. Near Γ they have no splitting that is linear in k, or one with a coefficient under 0.05 eV Å."]}, "run_times": {"this_property": ["r²SCAN single point, 2 runs (18 atoms): 15 s (20 k-points) and 29 s (80 k-points) on 4 vCPUs (Intel Xeon).", "r²SCAN single point with band energies (18 atoms, 20 k-points, bands at 48 k-points): 16 s on 16 vCPUs (Intel Xeon).", "r²SCAN single point with band energies (18 atoms, 20 k-points, bands at 4 k-points): 27 s on 4 vCPUs (Intel Xeon).", "r²SCAN+SOC single point with band energies (18 atoms, 20 k-points, with a search for the band edges over many further k-points): 2.2 min on 16 vCPUs (Intel Xeon).", "Together these used 44 vCPU-minutes."]}}